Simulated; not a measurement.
{"formula": "Pd3InSb2", "space_group": "Cmcm", "property": "plasma frequency and Fermi velocity", "method": {"name": "r²SCAN", "program": "The DFT code and BoltzTraP2 26.3.1", "known_error": "In our tests on 28 metals, its plasma frequencies missed the measured ones by 13% in the median and were mostly too high, most of all in the magnets Fe and FeSn, at 1.7 and 2.6 times the measured."}, "notes": ["BoltzTraP2 interpolated the bands from 7098 irreducible k-points. The sums over the Fermi surface are at 300 K, without spin–orbit coupling. The plasma frequency is Drude's, unscreened. All electrons are taken to have one mean free path λ, which isn't calculated. Correlations that make electrons heavier are left out."], "structure": {"cell": {"a": 12.297, "b": 6.941, "c": 5.711}, "sites": [["Pd", "4a", 0, 0, 0], ["Pd", "8e", 0.327, 0, 0], ["In", "4c", 0, 0.3487, 0.25], ["Sb", "8g", 0.1614, 0.8307, 0.25]], "relaxed_in": "r²SCAN", "starting_structure": "a calculated one from the Alexandria database"}, "values": {"plasma_frequency_eV": 4.87, "rms_fermi_velocity_1e5_m_per_s": 7.13, "resistivity_times_mean_free_path_1e-16_ohm_m2": 16.1, "lowest_plasma_frequency_eV": 4.57, "highest_plasma_frequency_eV": 5.18, "resistivity_times_mean_free_path_along_best_axis_1e-16_ohm_m2": 12.6, "resistivity_times_mean_free_path_along_worst_axis_1e-16_ohm_m2": 19.6}, "ground_state": {"method": "r²SCAN", "program": "dft", "energy_above_hull_meV_per_atom": 0, "magnetic_order": "none"}, "notes_on_the_results": {"notes": ["The plasma frequency is 5.18 eV along c, 4.83 along a and 4.57 along b, with a root mean square of 4.87. On their own k-mesh, these sums have 0.36 states per eV and atom at the Fermi level.", "The resistivity times λ is 12.6 × 10⁻¹⁶ Ω m² along c, 18.0 along a and 19.6 along b, with a harmonic mean of 16.1."]}, "run_times": {"this_property": ["r²SCAN single point with band energies, 19 runs (12 atoms, 192 k-points): from 11 s (bands at 68 k-points) to 45 s (bands at 1,014 k-points) on 16 vCPUs (AMD EPYC), summing to 10 min.", "BoltzTraP2, band interpolation and Boltzmann transport, 5 runs (12 atoms, 8 bands): from 10 s (68 irreducible k-points) to 56 s (2,626 irreducible k-points) on 4 vCPUs (AMD EPYC), summing to 1.7 min.", "BoltzTraP2, band interpolation and Boltzmann transport (12 atoms, 8 bands, 7,098 irreducible k-points): 4.8 min on 32 vCPUs (AMD EPYC).", "Together these used 5.4 vCPU-hours."]}}